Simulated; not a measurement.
{"formula": "C14H12N2O4Pb", "space_group": "P-1", "property": "spin–orbit splittings at the band edges", "method": {"name": "r²SCAN with spin–orbit coupling", "program": "dft", "known_error": "In our tests on 11 semiconductors with no atom heavier than tellurium, r²SCAN's split-off energies were typically 5% under the measured ones (in Carrier and Wei, arXiv:cond-mat/0403409), while its gaps are usually too narrow, and its spin splittings have had only one test against measurement (Sakano et al., arXiv:1205.3005)."}, "notes": ["The bands, and so the gap, were made self-consistent with spin–orbit coupling, with no atom moved.", "The crystal has an inversion, which with time reversal keeps every level twofold, so no band's spins are split.", "Coordinates of k are in the reciprocal axes of the conventional cell.", "The remaining notes are on the crystal's structure and ground state.", "The gap in r²SCAN+rVV10 is typically 20 to 30% too narrow, by our tests."], "structure": {"cell": {"a": 6.601, "b": 7.775, "c": 13.705, "alpha": 75.46, "beta": 88.45, "gamma": 71.27}, "sites": [["N", "2i", 0.0704, 0.2442, 0.1013], ["N", "2i", 0.3425, 0.9262, 0.5977], ["H", "2i", -0.0137, 0.3529, 0.1308], ["H", "2i", -0.0119, 0.2566, 0.0366], ["H", "2i", 0.094, 0.1711, 0.3026], ["H", "2i", 0.1567, 0.9208, 0.054], ["H", "2i", 0.1901, 0.856, 0.4214], ["H", "2i", 0.1923, 0.564, 0.5128], ["H", "2i", 0.2111, 0.5698, 0.6928], ["H", "2i", 0.2526, 0.2666, 0.4664], ["H", "2i", 0.286, 0.5698, 0.3557], ["H", "2i", 0.3326, -0.0249, 0.7797], ["H", "2i", 0.3821, 0.9207, 0.5267], ["H", "2i", 0.4303, 0.811, 0.6508], ["Pb", "2i", 0.4327, 0.2648, 0.0504], ["C", "2i", 0.1172, 0.0655, 0.1708], ["C", "2i", 0.1297, 0.0466, 0.2745], ["C", "2i", 0.1655, 0.9056, 0.1346], ["C", "2i", 0.1876, 0.8687, 0.3408], ["C", "2i", 0.2273, 0.7278, 0.2013], ["C", "2i", 0.2269, 0.4347, 0.5719], ["C", "2i", 0.2329, 0.4398, 0.6721], ["C", "2i", 0.2381, 0.7092, 0.3051], ["C", "2i", 0.2627, 0.2662, 0.5455], ["C", "2i", 0.272, 0.272, 0.7472], ["C", "2i", 0.2851, 0.5581, 0.1611], ["C", "2i", 0.2843, 0.2698, 0.8555], ["C", "2i", 0.3081, 0.0966, 0.6203], ["C", "2i", 0.308, 0.1037, 0.7212], ["O", "2i", 0.2658, 0.4218, 0.8799], ["O", "2i", 0.2702, 0.5868, 0.0641], ["O", "2i", 0.3208, 0.1165, 0.9224], ["O", "2i", 0.3455, 0.3968, 0.2192]], "relaxed_in": "r²SCAN+rVV10", "starting_structure": "a measured one from the Crystallography Open Database"}, "values": {"r²SCAN_gap_without_the_coupling_eV": 2.77, "r²SCAN_gap_with_the_coupling_eV": 2.73, "valence_top_at": "Γ", "conduction_bottom_at": "zone-boundary point k = (0, 0.5, 0.5)", "valence_spin_splitting_meV": 0, "valence_spin_splitting_coefficient_α_eV_Å": 0, "conduction_spin_splitting_meV": 0, "conduction_spin_splitting_coefficient_α_eV_Å": 0}, "ground_state": {"method": "r²SCAN+rVV10", "program": "dft", "energy_above_hull_meV_per_atom": 144, "magnetic_order": "none"}, "notes_on_the_results": {"notes": ["Without the coupling, neither edge is a threefold level that lies clear of the other bands, so no split-off energy is given.", "The remaining notes are on the crystal's structure and ground state.", "Its volume ends 6% smaller than in the measured structure from which it began. The calculation leaves out thermal and zero-point expansion."]}, "run_times": {"this_property": ["r²SCAN single point, 2 runs (66 atoms): 9 s (18 k-points) and 23 s (72 k-points) on 16 vCPUs (AMD EPYC).", "r²SCAN single point with band energies, 3 runs (66 atoms, 18 k-points): from 14 s (bands at 15 k-points) to 34 s (bands at 88 k-points) on 16 vCPUs (AMD EPYC), summing to 70 s.", "r²SCAN+SOC single point with band energies (66 atoms, 18 k-points, with a search for the band edges over many further k-points): 56 s on 16 vCPUs (Intel Xeon).", "Together these used 42 vCPU-minutes."]}}